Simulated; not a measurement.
{"formula": "YMgO(BO3)", "space_group": "Pnma", "property": "electronic permittivity and Born charges", "method": {"name": "HSE06 perturbation theory, with the ions held, on the structure from r²SCAN", "program": "dft", "known_error": "In our tests of HSE06 on 19 crystals without moments, the electronic permittivity was typically 2% from the measured one, and at worst 35% too low."}, "notes": ["The indices and the reflectance, at normal incidence, hold well below the gap and above the vibrations, and the polarisability is by Clausius and Mossotti's relation. A single permittivity is a mean over directions, and the single index and the reflectance follow from the mean electronic permittivity. The principal indices are listed lowest first, and the birefringence is their spread.", "Tensors have x along a and y in the plane of a and b, and a Born tensor is that of the atom at its site's listed position, with a row for each direction of the field. An element's sites are numbered in the structure's order.", "The structure's stability wasn't tested in HSE06.", "The remaining notes are on the crystal's structure and ground state.", "The gap in r²SCAN is typically 20 to 30% too narrow, by our tests."], "values": {"electronic_permittivity": 2.98, "refractive_index": 1.73, "principal_refractive_indices": [1.714, 1.724, 1.742], "birefringence": 0.028, "reflectance_below_the_gap": 0.071, "electronic_polarisability_Å3_per_formula_unit": 7.62, "electronic_permittivity_tensor": [[2.97, 0, 0], [0, 2.94, 0], [0, 0, 3.03]], "born_charges_e": [{"site": "Mg", "mean": 2.2, "tensor": [[2.32, 0, -0.08], [0, 2.17, 0], [-0.26, 0, 2.13]]}, {"site": "Y", "mean": 3.52, "tensor": [[3.26, 0, 0.42], [0, 3.89, 0], [0.23, 0, 3.42]]}, {"site": "B", "mean": 2.0, "tensor": [[2.52, 0, 0.51], [0, 0.54, 0], [0.22, 0, 2.94]]}, {"site": "O1", "mean": -2.19, "tensor": [[-1.99, 0, -0.26], [0, -2.6, 0], [-0.14, 0, -1.98]]}, {"site": "O2", "mean": -1.79, "tensor": [[-2.34, 0, -0.33], [0, -1.27, 0], [-0.21, 0, -1.75]]}, {"site": "O3", "mean": -1.92, "tensor": [[-1.76, 0, -0.56], [0, -1.49, 0], [-0.41, 0, -2.52]]}, {"site": "O4", "mean": -1.83, "tensor": [[-2.01, 0, 0.05], [0, -1.23, 0], [0.15, 0, -2.24]]}]}, "structure": {"cell": {"a": 9.782, "b": 3.459, "c": 9.491}, "sites": [["Mg", "4c", 0.0884, 0.25, 0.1953], ["Y", "4c", 0.1203, 0.25, 0.5925], ["B", "4c", 0.1764, 0.25, 0.8821], ["O", "4c", 0.0104, 0.25, 0.386], ["O", "4c", 0.0404, 0.25, 0.8436], ["O", "4c", 0.2169, 0.25, 0.0224], ["O", "4c", 0.2732, 0.25, 0.7745]], "relaxed_in": "r²SCAN", "starting_structure": "a guess, made by putting other elements into a known structure and scaling its cell"}, "ground_state": {"method": "r²SCAN", "program": "dft", "energy_above_hull_meV_per_atom": 60, "magnetic_order": "none"}, "run_times": {"this_property": ["HSE06 single point (28 atoms, 12 k-points): 16 s on 16 vCPUs (Intel Xeon).", "HSE06 DFPT permittivity and Born charges with their ground state (28 atoms, 12 k-points, further k-points of its own for the field's response): 1.9 min on 16 vCPUs (Intel Xeon).", "Together these used 34 vCPU-minutes."]}}